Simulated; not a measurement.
{"formula": "InSbS3", "space_group": "Pnma", "property": "core-level shift in X-ray photoemission", "of": {"line": "In 3d", "reference": "indium, in space group 139"}, "method": {"name": "r²SCAN without spin–orbit coupling, with a core electron taken out of one atom in a supercell of 60 atoms, and the valence electrons relaxed (ΔSCF). Our own script subtracts the reference crystal's result", "program": "VASP 6.6.1, with our DFT code and pydefect 0.10.1 for a charged supercell's images", "known_error": "In our tests on 31 lines of mostly covalent crystals with a gap and no oxygen or halogen, it missed the measured shifts by 0.3 eV on average, usually too high, and by about 0.9 in diamond, AlN and ZnS, while in ionic oxides most shifts were about 1 eV too high."}, "notes": ["The hole leaves the supercell charged. The screening part includes a correction of +0.21 eV for its periodic images, with the electrons' permittivity of 7.5 to 9.2 that our DFT code gives in r²SCAN.", "Counted from the valence band's top, as the known error's measurements of such crystals are too, a shift tells as much of that top as of the atom's charge. Counted from the Fermi level, as most spectra are, the line would lie higher by up to that top's real distance from the conduction band. The top is r²SCAN's, whose error differs between kinds of state, so a small shift between two crystals with unlike tops may be the functional's.", "A positive shift is a higher binding energy than the reference's. The initial-state part is from the level's depth in the ground state, and the screening part is positive where the hole is screened less well than in the reference. Satellites, vibrations and surfaces are left out.", "The level's depth is from the crystal's own cell, and the screening part from two runs of the supercell with the same settings, with the hole and without. There the hole's atom is a species of its own, and the others may have softer PAW files.", "The reference was calculated at its measured structure.", "The remaining notes are on the crystal's structure and ground state.", "The gap in r²SCAN+rVV10 is typically 20 to 30% too narrow, by our tests."], "caution": "The crystal's structure or ground state is in some doubt; see the notes after the results.", "structure": {"cell": {"a": 9.325, "b": 3.824, "c": 13.277}, "sites": [["In", "4c", 0.1526, 0.25, 0.0438], ["Sb", "4c", 0.0268, 0.25, 0.6505], ["S", "4c", 0.001, 0.25, 0.8833], ["S", "4c", 0.1587, 0.25, 0.484], ["S", "4c", 0.3094, 0.25, 0.2082]], "relaxed_in": "r²SCAN+rVV10", "starting_structure": "a calculated one from the Materials Project"}, "values": {"binding_energy_from_the_valence_band_top_eV": 443.49, "binding_energy_shift_eV": -0.41, "initial_state_part_eV": -1.24, "screening_part_eV": 0.83, "counted_from": "the valence band's top", "reference_counted_from": "the Fermi level"}, "ground_state": {"method": "r²SCAN+rVV10", "program": "our DFT code", "energy_above_hull_meV_per_atom": 0, "magnetic_order": "none"}, "notes_on_the_results": {"notes": ["The remaining notes are on the crystal's structure and ground state.", "Learned potentials relaxed some other structures of this formula and put them higher, and DFT didn't calculate them, so one may still be lower."]}, "run_times": {"this_property": ["Our DFT code, r²SCAN DFPT permittivity and Born charges with their ground state (20 atoms, 48 k-points, further k-points of its own for the field's response): 34 s on 16 vCPUs (AMD EPYC).", "pydefect, image-charge correction: 2 s on 4 vCPUs (Intel Xeon).", "Its runs, timed or not, include those on its reference."]}}